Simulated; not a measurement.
{"series": "A molecule parts over two of the surface's atoms (the etchant: HX; the proton's relay: none; the surface: bare GaN(10-10); the earlier steps: 1 × HX on one Ga; the atoms to which its halves are drawn: Ga and N)", "what_changes": "the halogen X", "about": "These values are gathered from the members' own records, and the series may have further members that aren't given here. A pair of members is compared in the methods that have both. The methods disagree on it if two put it in opposite orders, each by more than any stated margin, and it's otherwise too close to tell if one is within that margin. Signs are counted likewise. A percentage is null where the mean size is within the margin. Agreement between methods doesn't show that they're right.", "quantities": [{"quantity": "the adsorption energy, in eV", "methods_and_checks": ["Plane-wave PAW DFT on slabs in VASP 6.6.1, with no zero-point terms. A learned potential proposed the structures, r²SCAN+rVV10 converged them, and any other method is a single point on those. This sort of step hasn't been checked against measurements. Where 17 saddles from the same search were set against experiments, mostly for small molecules on silicon and metals, r²SCAN+rVV10's energy from the gas was off by 0.38 eV on average (70% of their mean size), and too low in 16. These checks, and any counts of repeated searches, are from calculations in our DFT code, another code. The quickest 26 of 28 steps that were searched afresh in both codes had the same sort of outcome, though in one a search found only a part of the path. Their r²SCAN+rVV10 barriers and other energies differed by a mean 0.018 eV (under 2%), and by at most 0.05 eV but for two reaction energies (0.13 and 0.28 eV), whose searches probably found different products. The other 2 weren't compared. RPBE has no dispersion term, so can put a state that dispersion binds, as it does a large adsorbed molecule, far too high. The methods' agreement is therefore also counted without it."], "members": [{"member": "Cl", "note": "Its own record lists a doubt.", "r²SCAN+rVV10": -0.82, "HSE06-D3(BJ)": -0.79, "rev-vdW-DF2": -0.72, "RPBE": -0.21}, {"member": "Br", "note": "Its own record lists a doubt. On its path the gas has already split at other atoms by intermediate 1, at -3.09 eV in r²SCAN+rVV10, and the way on to the named cation is uphill. In its path's product the new halogen lies nearer to a second cation, Ga87.", "r²SCAN+rVV10": -0.82, "HSE06-D3(BJ)": -0.84, "rev-vdW-DF2": -0.75, "RPBE": -0.21}], "agreement": {"margin": 0.03, "all methods but RPBE": {"on_each_member's_sign": {"agree": 2, "disagree": 0}, "on_each_pair's_order": {"agree": 0, "disagree": 0, "too_close_to_tell": 1}}, "all methods": {"on_each_member's_sign": {"agree": 2, "disagree": 0}, "on_each_pair's_order": {"agree": 0, "disagree": 0, "too_close_to_tell": 1}}, "HSE06-D3(BJ) against r²SCAN+rVV10": {"on_each_member's_sign": {"agree": 2, "disagree": 0}, "on_each_pair's_order": {"agree": 0, "disagree": 0, "too_close_to_tell": 1}, "mean_difference": 0.005, "mean_absolute_difference_as_percent_of_the_mean_size": 3.0, "mean_absolute_difference_in_changes_between_members_as_percent_of_their_mean_size": null}, "rev-vdW-DF2 against r²SCAN+rVV10": {"on_each_member's_sign": {"agree": 2, "disagree": 0}, "on_each_pair's_order": {"agree": 0, "disagree": 0, "too_close_to_tell": 1}, "mean_difference": 0.085, "mean_absolute_difference_as_percent_of_the_mean_size": 10.4, "mean_absolute_difference_in_changes_between_members_as_percent_of_their_mean_size": null}, "RPBE against r²SCAN+rVV10": {"on_each_member's_sign": {"agree": 2, "disagree": 0}, "on_each_pair's_order": {"agree": 0, "disagree": 0, "too_close_to_tell": 1}, "mean_difference": 0.61, "mean_absolute_difference_as_percent_of_the_mean_size": 74.4, "mean_absolute_difference_in_changes_between_members_as_percent_of_their_mean_size": null}}}]}